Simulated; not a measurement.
{"formula": "CdInF5", "space_group": "C2/c", "property": "effective masses", "method": {"name": "r²SCAN without spin–orbit coupling or phonons, as the bare bands' conductivity masses, averaged over each edge's carriers at 300 K", "program": "The DFT code and BoltzTraP2 26.3.1", "known_error": "In our tests against HSE06 with spin–orbit coupling, r²SCAN's mean masses were 8% off for the electrons of 12 semiconductors and 13% off for the holes of nine, which were mostly too light."}, "notes": ["A carrier's mass is the harmonic mean over directions.", "The distance to the next band is the least at one k-point, among the states within 0.1 eV of the edge.", "The remaining notes are on the crystal's structure and ground state.", "The gap of a halide in r²SCAN is typically 25 to 35% too narrow, by our tests."], "structure": {"cell": {"a": 9.194, "b": 6.66, "c": 7.942, "beta": 115.26}, "sites": [["Cd", "4e", 0, 0.463, 0.25], ["In", "4a", 0, 0, 0], ["F", "4e", 0, 0.1045, 0.25], ["F", "8f", 0.0231, 0.3055, 0.9687], ["F", "8f", 0.2426, 0.0422, 0.632]], "relaxed_in": "r²SCAN", "starting_structure": "a calculated one from the Alexandria database"}, "values": {"electron_mass_mₑ": 0.46, "electron_masses_by_direction_mₑ": {"at 3° from the normal to the bc plane": 0.44, "along b": 0.46, "at 3° from c": 0.47}, "electron_density_of_states_mass_mₑ": 0.45, "effective_density_of_conduction_states_at_300_K_per_cm3": 7.6e+18, "conduction_bottom_at": "Γ", "distance_to_the_next_conduction_band_eV": 3.24, "hole_mass_mₑ": 2.0, "hole_masses_by_direction_mₑ": {"normal to the bc plane": 0.82, "along b": 5.6, "along c": 14}, "hole_density_of_states_mass_mₑ": 6.4, "effective_density_of_valence_states_at_300_K_per_cm3": 4.1e+20, "valence_top_at": "Γ", "distance_to_the_next_valence_band_eV": 0.19}, "ground_state": {"method": "r²SCAN", "program": "dft", "energy_above_hull_meV_per_atom": 48, "magnetic_order": "none"}, "run_times": {"this_property": ["r²SCAN single point with band energies, 5 runs (14 atoms, 48 k-points): from 10 s (bands at 82 k-points) to 21 s (bands at 320 k-points) on 16 vCPUs (Intel Xeon), summing to 84 s.", "r²SCAN single point with band energies (14 atoms, 48 k-points, bands at 1 k-point): 11 s on 4 vCPUs (Intel Xeon).", "BoltzTraP2, band interpolation and Boltzmann transport (14 atoms, 4 bands, 601 irreducible k-points): 5 s on 4 vCPUs (AMD EPYC).", "Together these used 23 vCPU-minutes."]}}